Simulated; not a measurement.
{"formula": "Ag4Al5", "space_group": "Cm", "property": "electric field gradients and quadrupole couplings", "method": {"name": "r²SCAN", "program": "dft", "known_error": "In our tests on 74 crystals, 83 quadrupole couplings of various elements lay typically 10% from the measured ones, and within 25% four times in five, though small ones can be far off."}, "notes": ["The gradients are for atoms at rest. Vzz is the tensor's principal value of largest size. A coupling is the size of eQVzz/h, for the isotope's tabulated quadrupole moment Q (Stone, IAEA, INDC(NDS)-0833, 2021). A site's number counts its element's sites in the structure's order."], "caution": "Some of these results are doubtful; see the notes after them.", "values": {"sites": {"Ag1": {"Vzz_1e21_V_per_m2": -1.61, "asymmetry": 0.67}, "Ag2": {"Vzz_1e21_V_per_m2": -2.85, "asymmetry": 0.06}, "Ag3": {"Vzz_1e21_V_per_m2": -0.39, "asymmetry": 0.0}, "Ag4": {"Vzz_1e21_V_per_m2": 1.48, "asymmetry": 0.9}, "Al1": {"Vzz_1e21_V_per_m2": -1.15, "asymmetry": 0.9, "Vzz_axis": "towards a neighbouring Ag", "isotope": "27Al", "quadrupole_coupling_size_MHz": 4.09, "highest_NQR_line_MHz": 1.1}, "Al2": {"Vzz_1e21_V_per_m2": 1.24, "asymmetry": 0.78, "Vzz_axis": "towards a neighbouring Ag", "isotope": "27Al", "quadrupole_coupling_size_MHz": 4.39, "highest_NQR_line_MHz": 1.21}, "Al3": {"Vzz_1e21_V_per_m2": 0.76, "asymmetry": 0.74, "Vzz_axis": "along its bonds to Ag and Al", "isotope": "27Al", "quadrupole_coupling_size_MHz": 2.71, "highest_NQR_line_MHz": 0.748}, "Al4": {"Vzz_1e21_V_per_m2": -0.61, "asymmetry": 0.97, "isotope": "27Al", "quadrupole_coupling_size_MHz": 2.16, "highest_NQR_line_MHz": 0.573}, "Al5": {"Vzz_1e21_V_per_m2": -1.31, "asymmetry": 0.98, "isotope": "27Al", "quadrupole_coupling_size_MHz": 4.66, "highest_NQR_line_MHz": 1.24}}}, "structure": {"cell": {"a": 9.449, "b": 3.949, "c": 8.311, "beta": 107.49}, "sites": [["Ag", "2a", 0, 0, 0], ["Ag", "2a", 0.0015, 0, 0.3495], ["Ag", "2a", 0.3299, 0, 0.1217], ["Ag", "2a", 0.668, 0, 0.8787], ["Al", "2a", 0.0023, 0, 0.6709], ["Al", "2a", 0.3289, 0, 0.4495], ["Al", "2a", 0.3413, 0, 0.7842], ["Al", "2a", 0.6591, 0, 0.2188], ["Al", "2a", 0.6701, 0, 0.5574]], "relaxed_in": "r²SCAN", "starting_structure": "a calculated one from the Alexandria database"}, "ground_state": {"method": "r²SCAN", "program": "dft", "energy_above_hull_meV_per_atom": 37, "magnetic_order": "none"}, "notes_on_the_results": {"notes": ["By Löwdin's projections, Al1's p orbital along the axis of Vzz holds 0.87 electrons, and the two across it 0.72 each on average; Al2's p orbital along the axis of Vzz holds 0.72 electrons, and the two across it 0.77 each on average; Al5's p orbital along the axis of Vzz holds 0.80 electrons, and the two across it 0.72 each on average. These counts move charge from anions to cations, so they compare only between sites with like neighbours, and to about 0.03 electron. In our tests an imbalance of under 0.2 electron followed the gradient poorly.", "At Ag1, Ag2, Ag3 and Ag4, a coarser mesh of k-points may change the gradient by up to a quarter, or by 0.04 × 10²¹ V/m² where it is small.", "Where the asymmetry is near 1, Vzz's sign and axis say little."]}, "run_times": {"this_property": ["r²SCAN single point with electric field gradients, 2 runs (9 atoms): 19 s (1,440 k-points) and 52 s (3,072 k-points) on 16 vCPUs.", "r²SCAN single point (9 atoms, 675 k-points): 16 s on 16 vCPUs (AMD EPYC).", "Together these used 23 vCPU-minutes."]}}